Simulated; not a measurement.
{"fragment": "Si3H8", "formula": "Si3H8", "covered_by": "CO*, 6 in the cell, or 6.2 a nm²", "face": "CsCl-type RuSi(110)", "about": "Part of a network of reactions for the thermal atomic layer deposition of RuSi on itself. The slab was cut from the crystal at rev-vdW-DF2's lattice (a = 2.931 Å), and is 6.3 Å thick, with its lowest 50% of atoms held and Ru and Si outermost. In rev-vdW-DF2 it had the lowest surface energy of 8 endings of 5 low-index faces that aren't polar, each in its smallest cell, at chemical potentials midway between those of the film's equilibria with its two neighbouring solids. In rev-vdW-DF2's tests of this slab with Cl, CO and an adatom, a finer k-mesh than the energies' moved an energy of adsorption by up to 0.03 eV (1.5%), a wider cell (where the site was the same) by 0.02 eV (1.1%), and more held layers by 0.04 eV (2.2%), where the percentages are of those energies' mean size. The film is taken to be this form of the crystal, though it may grow in another, or be amorphous.", "method": "Plane-wave PAW DFT in our DFT code. rev-vdW-DF2 made the structures and vibrations, from starts that learned potentials proposed, and r²SCAN+rVV10, optB88-vdW and RPBE are single points on those structures. optB88-vdW is close kin to rev-vdW-DF2, so their agreement shows little. RPBE has no dispersion, so it binds large fragments too weakly, to the slab and to each other. A star marks what is adsorbed. Energies are electronic, with no zero-point energy unless they say so. PET-MAD ran with D3 dispersion. The slab is Ru32Si32, with its lowest 32 atoms held, in a cell of 0.97 nm² by 27.5 Å, with a dipole correction. Its k-mesh is 2×2 shifted for structures and 3×3 for energies, which are extrapolated from a Gaussian smearing of 0.2 eV. Each energy had a search for lower electronic states. rev-vdW-DF2's also tested for a magnet, and the other methods have spin only where it found one. In a bond or a structure the slab's atoms are marked (s) and the layer's (l), and z is from the slab's highest atom under the layer alone. Atoms count as bonded within 1.22 times the sum of their covalent radii plus 0.1 Å, and hollows of different stacking aren't told apart. Wavenumbers are with the slab held still, so by the reduced mass the stretch of a bond to one of its atoms is too low, by up to about half where that atom is much the lighter. The layer is held still too, so the stretch of a heavy atom's bond to one of its light atoms can be several times too low. The layer's copies are spectators, and whatever the equation names is added to them. Every structure has that same count, which stay whole on the slab but are arranged anew, and its energy is taken against the layer alone, as its own search arranged it, which needn't be the lowest way. What is added can squeeze the spectators into the rest of a small cell, which can cost more than on a wide face at this coverage. Only a metal atom that is added, bare or in a complex, may bond to spectators, and not if one of its ligands is their like. Any other bond to one counts as another species, and so as another step. Whether such a layer would form, or last at a process's temperature, isn't tested here.", "the_layer_alone_in_rev-vdW-DF2": {"copies_by_their_bonds": {"C to 1 Ru": 6}}, "known_errors": ["Against 9 binding energies of H, O and small molecules on Ru, Rh and Ir, derived from measurements, the mean absolute error was 0.33 eV (29% of the mean size) in rev-vdW-DF2, 0.49 (43%) in r²SCAN+rVV10, 0.33 (29%) in optB88-vdW and 0.29 (25%) in RPBE. In rev-vdW-DF2, all of them were too strong. RPBE's error is mostly that of NH₃ and two alkanes, which it binds too weakly or not at all. In rev-vdW-DF2, 7 differences between them of over 0.2 eV (0.61 on average) were 25% off, and 100% had the right sign. So rev-vdW-DF2 missed our pass mark (0.2 eV and 25%, with differences under 50% off and 85% right in sign). Trends between faces are barely tested. No measured case had a halogen, a precursor or a large ligand, or was on Mo or a compound.", "That check is of clean faces. Among spectators only two values were checked, water's binding among O on Ru and CO's barrier to burning among O on Rh (with 0.44 of a layer, against the measured 0.5), and the mean absolute error was 0.18 eV (20% of the mean size) in rev-vdW-DF2, 0.33 (37%) in r²SCAN+rVV10, 0.18 (21%) in optB88-vdW and 0.27 (30%) in RPBE. These are too few for a pass.", "A lower arrangement may exist. A fragment that is no step's reactant has seldom had such a start.", "Of 161 random states and tops on covered faces, a search twice as long from another seed found one lower by over 0.1 eV for 29 (18%), by 1.12 eV at most, and only a higher one for 25. It found one for 1 of the 2 that had none.", "In 14 random cases with no spin in the narrower cells, VASP's r²SCAN+rVV10 gave the saddles' heights over their two ends within 0.008 eV of this program's on average (1.0% of their mean size), and 0.04 eV at worst."], "search": "The learned potential PET-MAD relaxed 56 starts, and then 32 changes to the lowest. The starts brought the free molecule down onto the layer or into a hole in it, or took its poses from the clean face, so a lower form may lie behind a barrier. One more had DFT's state on the clean face, held while the spectators settled. Some were set aside, as it broke up (10 starts). Another learned potential relaxed the lowest again. DFT relaxed 4 of the proposed structures.", "reaction": "Si3H8(g) → Si3H8*", "its_energy_eV": {"covered": {"rev-vdW-DF2": -1.2, "r²SCAN+rVV10": -1.4, "optB88-vdW": -1.09, "RPBE": 0.21, "range": "1.61 eV, 165% of their mean size (0.31 eV without RPBE)", "signs": "differ, but only by RPBE's"}}, "entrance": "PET-MAD pressed the molecule through the layer onto the slab and lifted it off in several ways, and DFT relaxed only the highest point of the lowest one or two, with the height of its centre held and springs that keep its bonds from stretching far, which can raise it. A point whose layer then moved by over 0.8 Å is passed over, so the easiest way in may be lower. It lay 5.4 Å from the slab, and at -0.15 eV against the free molecule in rev-vdW-DF2. So no clear barrier over the gas was seen, but the potential may hide one further in.", "in_rev-vdW-DF2": {"bonded": "Si to 2 Ru and 1 Si; H to 1 Ru (×2)", "bonded_on_the_clean_face": "Si to 2 Ru (×3); H to 1 Ru (×2)", "bonds_to_the_slab_Å": {"Si8–Ru(s)": [2.49, 2.54], "Si8–Si(s)": [2.79], "H9–Ru(s)": [1.69], "H11–Ru(s)": [1.73]}, "own_bonds_Å": {"Si1–H2": 1.49, "Si1–H3": 1.49, "Si1–H4": 1.49, "Si1–Si5": 2.35, "Si5–H6": 1.5, "Si5–H7": 1.49, "Si5–Si8": 2.36, "Si8–H9": 1.79, "Si8–H10": 1.5, "Si8–H11": 1.7}, "bader_charge_e": 0.16, "bader_charges_e": {"Si1": 2.05, "Si5": 1.31, "Si8": 1.33}, "work_function_eV": {"the_layer_alone": 5.67, "with_it": 5.07}, "wavenumbers_cm-1": "46 58 75 92 125 174 183 234 292 310 342 390 448 483 490 635 647 664 767 841 885 894 916 919 1143 1566 1696 2087 2131 2157 2167 2175 2189", "to_the_nearest_spectators_Å": ["H9–C(l) 2.72", "H7–C(l) 2.87", "H10–C(l) 2.91"], "structure_Å": "Si1 0.00 0.00 5.15; H2 -1.40 0.38 5.48; H3 0.78 -0.18 6.41; H4 0.01 -1.27 4.37; Si5 0.97 1.72 3.89; H6 1.01 3.01 4.66; H7 2.37 1.40 3.46; Si8 -0.27 2.26 1.96; H9 1.22 3.16 1.53; H10 -1.45 3.02 2.50; H11 -0.95 0.74 1.64; Si(s) -1.74 3.32 -0.16; Ru(s) 0.72 3.29 -0.08; Ru(s) -0.75 0.81 -0.07; C(l) 2.38 5.60 1.87; C(l) 4.59 0.68 1.81; C(l) -2.52 5.65 1.87"}, "doubts": ["Some of these results are doubtful; see the notes after them."], "notes_on_the_results": {"doubts": ["On PET-MAD 10 of 56 starts of Si3H8* broke up, so it may split where it reaches the slab, as most of those starts put it in a ready hole in the layer. Its state is only the lowest that stayed whole.", "On PET-MAD 82 of 112 starts of Si3H8* on the clean face broke up, so it may split as it lands. Its state is only the lowest that stayed whole."]}, "run_times": ["a search for a fragment's layers with the learned potential PET-MAD (92 atoms): 1,372 s on 16 vCPUs (AMD EPYC).", "anneals by molecular dynamics, and relaxations with a learned potential, and not DFT (76 atoms): 104 s on one shared H100.", "relaxations with a learned potential, and not DFT, 2 runs (76 to 87 atoms): 1 s each on one shared H100.", "rev-vdW-DF2 relaxation of a slab in our DFT code, 9 runs (76 to 87 atoms): 76 to 286 s each on 16 vCPUs (AMD EPYC, Intel Xeon).", "rev-vdW-DF2 single point on a slab in our DFT code, with a search for lower electronic states, 5 runs (76 to 87 atoms): 62 to 509 s each on 16 vCPUs (AMD EPYC, Intel Xeon).", "a search for a fragment's poses with the learned potential PET-MAD (75 atoms): 944 s on 16 vCPUs (AMD EPYC).", "a search for a fragment's poses among spectators with the learned potential PET-MAD (87 atoms): 943 s on 16 vCPUs (Intel Xeon).", "a search for spectators' places around a held fragment with the learned potential PET-MAD (87 atoms): 82 s on 16 vCPUs (AMD EPYC).", "r²SCAN+rVV10 single point on a slab in our DFT code, with a search for lower electronic states, 3 runs (76 to 87 atoms): 98 to 241 s each on 16 vCPUs (AMD EPYC, Intel Xeon).", "optB88-vdW single point on a slab in our DFT code, with a search for lower electronic states, 3 runs (76 to 87 atoms): 52 to 61 s each on 16 vCPUs (AMD EPYC, Intel Xeon).", "RPBE single point on a slab in our DFT code, with a search for lower electronic states, 3 runs (76 to 87 atoms): 22 to 39 s each on 16 vCPUs (AMD EPYC).", "rev-vdW-DF2 force constants of an adsorbate by finite differences in our DFT code, 2 runs (87 atoms): 587 to 1,886 s each on 16 vCPUs (Intel Xeon).", "rev-vdW-DF2 relaxation with a molecule's height held in our DFT code, with the learned potential PET-MAD choosing the steps, 2 runs (87 atoms): 88 to 134 s each on 16 vCPUs (Intel Xeon)."]}